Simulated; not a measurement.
{"formula": "K3Cu2PuCl9", "space_group": "C2/m", "property": "orbital make-up of the electronic states", "method": {"name": "r²SCAN+U+rVV10 (U = 3 eV on Cu), with Löwdin's projections of the states", "program": "our DFT code", "known_error": "In our tests on eleven compounds of Cr to Ni, VASP's U, which acts on other orbitals than our DFT code's, gave the d states 1 to 9 points more of the valence edge, in one made the lowest empty state another band's, and moved the d states' centre up by up to 0.4 eV and the anion's p down by up to 0.6 in the five where those were compared, while another choice of orbitals often changes a share by 10 to 60% of itself."}, "notes": ["Our DFT code projects the states on free atoms' orbitals, made orthogonal by Löwdin's method, and our own script averages over energy, so counts and shares are approximate.", "A shell's centre is the mean energy of the middle 80% of its filled states, over all its element's atoms, and its marks are the means around their 10% and 90% points. Its count includes its share of the bonds, so a formally empty shell has one too.", "Energies are from the Fermi level, and states are counted down to −12 eV, or −17 for K 3p, Pu 6d and Cl 3p. A shell may have gaps between its marks, so its centre is a mean and needn't be a level. Weight in a distant band can pull a mark far out, and the centre too.", "The U lowers the filled states of the shell that it acts on and raises the empty ones, so these figures depend on its size.", "In reality the 5f states of Pu are much changed by spin–orbit coupling and by correlation, which are left out, so their figures are only a rough guide.", "Densities of states are of both spins, and are converged to about 5%, except beside narrow peaks and in dips. Those at the Fermi level are averaged over about 0.1 eV, so beside a steep edge they take in its tail.", "The empty d shell of K isn't projected on, though those of Ca, Sr and Ba are. So the other atoms' figures take in part of that weight, and can read up to about a fifth higher than they would beside one of those three.", "The rest of the states lies in shells that aren't named, such as most elements' outer s, or in no orbital, as between the atoms. Most metals' empty p shells aren't projected on, so their neighbours' counts and shares take in part of that weight.", "The d shell of Pu is wide enough to take in part of the neighbours' states, so its weight in the filled states and at the Fermi level can be too high.", "The remaining notes are on the crystal's structure and ground state.", "A partly filled 5f shell has several states in r²SCAN, and a calculation can end in one that is up to 0.1 eV per atom above the lowest, with another gap and another ranking of the magnetic orders. An order of the 5f electrons can distort a crystal far more here than it really does: in our tests it strained a cubic one by 3.5%.", "r²SCAN puts the filled 5f levels of plutonium too high and the empty ones too low, which can close a gap, and then makes its magnetic order unreliable.", "r²SCAN+U+rVV10 can choose the wrong magnetic order, or give one to a crystal that really has none."], "caution": "The crystal's structure or ground state is in some doubt; see the notes after the results.", "values": {"filled_shells": {"K 3p": {"electrons_per_atom": 6.0, "centre_eV": -13.54, "lower_mark_eV": -13.6, "upper_mark_eV": -13.4}, "Cu 3d": {"electrons_per_atom": 9.7, "centre_eV": -2.38, "lower_mark_eV": -4.3, "upper_mark_eV": -1.1}, "Pu 6d": {"electrons_per_atom": 2.1, "centre_eV": null, "lower_mark_eV": null, "upper_mark_eV": -3.1}, "Pu 5f": {"electrons_per_atom": 5.1, "centre_eV": -1.46, "lower_mark_eV": -3.4, "upper_mark_eV": -0.4}, "Cl 3p": {"electrons_per_atom": 5.5, "centre_eV": -3.46, "lower_mark_eV": -4.9, "upper_mark_eV": -1.9}}, "states_at_the_fermi_level_per_eV_per_atom": 0.29, "mean_states_per_eV_per_atom_in_ranges_from_the_fermi_level": {"−1.5 to 0 eV": 0.4, "−0.3 to 0 eV": 0.2, "0 to 0.3 eV": 0.22, "0 to 1.5 eV": 0.13}, "shares_at_the_fermi_level_percent": {"Pu 5f": 66, "Cu 3d": 17, "Cl 3p": 14, "the rest": 2}, "states_at_the_fermi_level_per_eV_per_atom_of_its_element": {"Cu 3d": 0.37, "Pu 6d": 0.014, "Pu 5f": 2.9, "Cl 3p": 0.069}}, "structure": {"cell": {"a": 12.559, "b": 6.881, "c": 8.982, "beta": 93.04}, "sites": [["K", "2a", 0, 0, 0], ["K", "4i", 0.3301, 0, 0.7227], ["Cu", "4i", 0.3376, 0, 0.1391], ["Pu", "2c", 0, 0, 0.5], ["Cl", "2b", 0, 0.5, 0], ["Cl", "4e", 0.25, 0.25, 0], ["Cl", "4i", 0.1431, 0, 0.2979], ["Cl", "8j", 0.107, 0.2627, 0.6625]], "relaxed_in": "r²SCAN+U+rVV10 (U = 3 eV on Cu)", "starting_structure": "a calculated one from the Alexandria database"}, "ground_state": {"method": "r²SCAN+U+rVV10", "program": "our DFT code", "energy_above_hull_meV_per_atom": 59, "magnetic_order": "ferromagnetic", "kind_of_order_is_decided_in_this_method": false}, "notes_on_the_results": {"notes": ["Part of Pu 6d lies far down, among the s bands, which pull its lower mark down to −15.9 eV, and can pull its centre too, which comes out at −6.80 eV, so neither is given as a value.", "Within 1.5 eV of the Fermi level the density of states, per eV and atom and averaged over about 0.1 eV, is highest (0.83) at −1.30 eV. It stays above half of that from −1.48 to −0.93 eV. Within 1.5 eV of the Fermi level it is lowest (0.000) at +1.40 eV.", "The remaining notes are on the crystal's structure and ground state.", "The crystal's relaxation began in space group P-3m1 with 15 atoms in the primitive cell, and didn't keep that symmetry.", "The ground state's moments on plutonium are the spins alone, without the orbital moments that spin–orbit coupling brings. The real moments on plutonium, and their order, may be quite different, or they may vanish.", "The magnetic order is undecided, since the lowest states are too close to rank with confidence.", "The crystal comes out as a metal with its U, which suits insulators: a U favours moments, and an order of charges or orbitals that would open a gap can be missed.", "Spin–orbit coupling takes the ground state's density of states at the Fermi level from 0.29 to 0.37 per eV per atom."]}, "run_times": {"this_property": ["Our DFT code, r²SCAN+U+rVV10 single point with density of states (30 atoms, 6×6×6 k-mesh, 11×11×11 k-mesh for the density of states, spin-polarised): 39 min on 16 vCPUs (Intel Xeon)."]}}